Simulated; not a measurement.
{"formula": "BaMnMo2O8", "space_group": "R-3", "property": "band gap", "method": {"name": "HSE06, without phonons or spin–orbit coupling", "program": "dft", "known_error": "In our tests on 44 magnetic insulators of 3d metals, HSE06 missed the measured gap, mostly an edge of absorption, by 0.7 eV on average, and was usually too wide."}, "notes": ["Whether the gap is direct is judged in the zone of the magnetic cell, which is twice as large as the crystal's primitive cell and folds its bands.", "Excitations within a partly filled d shell can absorb light far below this gap.", "The remaining notes are on the crystal's structure and ground state.", "r²SCAN+U can choose the wrong magnetic order, or give one to a crystal that really has none."], "values": {"band_gap_eV": 3.88, "gap_type": "indirect, but nearly direct", "least_direct_gap_eV": 3.9, "sizes_of_the_largest_moments_within_atomic_spheres_μB": {"Mn": 4.25}}, "structure": {"cell": {"a": 5.277, "c": 22.092}, "sites": [["Ba", "3a", 0, 0, 0], ["Mn", "3b", 0, 0, 0.5], ["Mo", "6c", 0, 0, 0.243], ["O", "6c", 0, 0, 0.3227], ["O", "18f", 0.0015, 0.3263, 0.2228]], "relaxed_in": "r²SCAN+U (U = 1.7 eV on Mn and 2.7 eV on Mo)", "starting_structure": "a calculated one from the Alexandria database"}, "ground_state": {"method": "r²SCAN+U", "program": "dft", "energy_above_hull_meV_per_atom": 81, "band_gap_eV": 2.97, "magnetic_order": "antiferromagnetic"}, "run_times": {"this_property": ["HSE06 single point with band energies (24 atoms, 24 k-points, bands at 5 k-points, spin-polarised): 83 s on 16 vCPUs (AMD EPYC)."]}}